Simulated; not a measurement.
{"formula": "Ce2TaS6", "space_group": "P2_1/c", "property": "Bader charges", "method": {"name": "r²SCAN, with Bader's analysis of the density", "program": "our DFT code", "known_error": "In our tests on over 100 crystals, our DFT code's and VASP's mean charges of an element differed by 0.01 e in the median, and by about 0.3 e at most, in perchlorates, where our DFT code's match a calculation with all the electrons."}, "notes": ["A Bader charge is not an oxidation state: in a salt it's usually smaller, and in an alloy it also counts how the atoms share the space.", "Our own script averages the atoms' charges, and gives any maximum of the density on a bond between two like atoms of a non-metal or metalloid to those atoms.", "Electrons between the atoms, as in an electride, count as an atom's unless the density has a maximum there.", "The values leave out spin–orbit coupling.", "The remaining notes are on the crystal's structure and ground state.", "r²SCAN leaves the 4f electron of trivalent Ce at the Fermi level, which can make an insulator a metal. A partly filled 4f shell has several states in r²SCAN, and a calculation can end in one that is up to 0.1 eV per atom above the lowest.", "r²SCAN can give a metal moments that are too large, or that the real one lacks, and can choose the wrong order."], "caution": "The crystal's structure or ground state is in some doubt; see the notes after the results.", "structure": {"cell": {"a": 6.257, "b": 7.313, "c": 10.683, "beta": 124.31}, "sites": [["Ce", "4e", 0.2841, 0.1141, 0.7491], ["Ta", "2a", 0, 0, 0], ["S", "4e", 0.1399, 0.0335, 0.2617], ["S", "4e", 0.211, 0.7006, 0.0587], ["S", "4e", 0.3843, 0.1652, 0.0576]], "relaxed_in": "r²SCAN", "starting_structure": "a calculated one from the Alexandria database"}, "values": {"mean_charges_e": {"Ce": 1.97, "Ta": 2.2, "S": -1.02}, "mean_basin_volumes_Å3": {"Ce": 18.7, "Ta": 11.6, "S": 25.5}}, "ground_state": {"method": "r²SCAN", "program": "our DFT code", "energy_above_hull_meV_per_atom": 7, "magnetic_order": "ferromagnetic", "kind_of_order_is_decided_in_this_method": false}, "notes_on_the_results": {"notes": ["The remaining notes are on the crystal's structure and ground state.", "The magnetic order is undecided, since the lowest states are too close to rank with confidence."]}, "run_times": {"this_property": ["Our DFT code, r²SCAN single point with Bader charges (18 atoms, 240 k-points, spin-polarised): 2.5 min on 16 vCPUs (AMD EPYC)."]}}